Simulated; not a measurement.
{"formula": "ZrTiZn17", "space_group": "R3m", "property": "magnetic ground state among collinear orders", "method": {"name": "r²SCAN", "program": "dft", "known_error": "On metals with no moment on V to Ni or in an f shell in our tests, it told rightly whether a magnet has a net moment or is an antiferromagnet in 4 of 7, gave moments to 7 of 18 that have no magnetic order, and made weak magnets' moments several times too large. Its competing phases and elements may have used any of our builds. Put on one zero, their energies agreed within 0.13 meV per atom in nine of ten, but about one magnetic run in fifty ended in another state."}, "notes": ["The moments are spins alone, and a site's is that within a sphere whose radius is about 0.4 of its atom's shortest bond."], "caution": "Some of these results are doubtful; see the notes after them.", "values": {"magnetic_order": "antiferromagnetic", "kind_of_order_is_decided_in_this_method": true, "net_moment_μB_per_formula_unit": 0.0, "site_moments_μB": {"Zr": [0.12, -0.12], "Ti": [0.92, -0.92]}, "list_of_orders": [{"order": "the ground state's order (spins opposed in all of the Ti–Ti pairs at 6.57 Å)", "energy_meV_per_magnetic_atom": -18.0}, {"order": "spins opposed in 2/3 of the Ti–Ti pairs at 6.57 Å", "energy_meV_per_magnetic_atom": -15.2}, {"order": "spins opposed in 1/3 of the Ti–Ti pairs at 6.57 Å (0.7 μB on Ti)", "energy_meV_per_magnetic_atom": -5.3}, {"order": "parallel spins (0.3 μB on Ti)", "energy_meV_per_magnetic_atom": -1.0}, {"order": "no moments", "energy_meV_per_magnetic_atom": 0}]}, "structure": {"cell": {"a": 8.67, "c": 12.767}, "sites": [["Zr", "3a", 0, 0, -0.0014], ["Ti", "3a", 0, 0, 0.3366], ["Zn", "3a", 0, 0, 0.5624], ["Zn", "3a", 0, 0, 0.7645], ["Zn", "9b", 0.1635, 0.8365, 0.15], ["Zn", "9b", 0.1696, 0.8304, 0.5013], ["Zn", "9b", 0.1755, 0.8245, 0.8471], ["Zn", "18c", 0.0296, 0.3596, 0.3327]], "relaxed_in": "r²SCAN", "starting_structure": "a calculated one from the Alexandria database"}, "ground_state": {"method": "r²SCAN", "program": "dft", "energy_above_hull_meV_per_atom": 25}, "notes_on_the_results": {"notes": ["By their coarse meshes of k-points, the list's energies can be several meV off.", "Spins are opposed in all of the Ti–Ti pairs at 6.57 Å and in none at 8.67 Å. The spins form alternating (001) layers, 4.3 Å apart. Only some starts reach its moments, and DFT often gives such a metal moments that the real one lacks, so this one's may not be real.", "This is the lowest state found from seven collinear starts. The list's distances and energies, per Ti, are from rougher runs with fewer k-points, on the structure relaxed from parallel spins. With the two compared states relaxed and with the full k-points, this state lies 11.7 meV per Ti below the state without moments."]}}